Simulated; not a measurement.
{"formula": "Rh2IrGa4", "space_group": "Cmmm", "property": "Mössbauer parameters", "of": {"nucleus": "193Ir"}, "method": {"name": "r²SCAN", "program": "dft", "known_error": "These runs use's own PAW data, which differ from the ground state's."}, "notes": ["Spin–orbit coupling is left out, which can move the gradients at and beside Ir. In our tests it moved some heavy elements' by next to nothing, and Bi's in Bi₂Se₃ by over half."], "structure": {"cell": {"a": 5.778, "b": 8.548, "c": 4.234}, "sites": [["Rh", "4i", 0, 0.2616, 0], ["Ir", "2c", 0.5, 0, 0.5], ["Ga", "4f", 0.25, 0.25, 0.5], ["Ga", "4g", 0.226, 0, 0]], "relaxed_in": "r²SCAN", "starting_structure": "a calculated one from the Alexandria database"}, "values": {"sites": {"Ir": {"isomer_shift_mm_per_s": -0.59, "quadrupole_splitting_mm_per_s": 1.95, "Vzz_1e21_V_per_m2": 12.6, "asymmetry": 0.02, "Vzz_axis": "along a"}}}, "ground_state": {"method": "r²SCAN", "program": "dft", "energy_above_hull_meV_per_atom": 55, "magnetic_order": "none"}, "notes_on_the_results": {"notes": ["The parameters are for atoms at rest. Velocities are for the γ ray of 73 keV. The splitting has the sign of eQVzz, for the ground level's tabulated quadrupole moment Q of +751 mb (Stone, IAEA, INDC(NDS)-0833, 2021).", "By Löwdin's projections in the DFT code, Ir's d orbitals hold 8.20 electrons, and dxy + dx²−y² − (dxz + dyz)/2 − dz² is −0.08, with z along the axis of Vzz. These counts move charge from anions to cations, so they compare only between sites with like neighbours, and to about 0.03 electron. A positive imbalance makes Vzz more positive, but uneven p orbitals, which aren't counted, often outweigh it.", "The isomer shift is against Ir metal, from the density at the nucleus by a straight line that is fitted to the measured shifts of 7 sites. So few sites make the known error itself unsure, and five of them are complex ions, which we calculated in salts of our own choice."]}, "run_times": {"this_property": ["r²SCAN single point with electric field gradients (7 atoms, 3,920 k-points): 1.7 min on 4 vCPUs (Intel Xeon).", "r²SCAN single point with electric field gradients on a coarser k-mesh as a check (7 atoms, 1,936 k-points): 76 s on 4 vCPUs (Intel Xeon).", "r²SCAN single point (7 atoms, 768 k-points): 24 s on 4 vCPUs (AMD EPYC).", "Together these used 14 vCPU-minutes."]}}